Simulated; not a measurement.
{"formula": "ScZr2Al", "space_group": "I4/mmm", "property": "Bader charges", "method": {"name": "r²SCAN, with Bader's analysis of the density", "program": "our DFT code", "known_error": "In our tests on over 100 crystals, our DFT code's and VASP's mean charges of an element differed by 0.01 e in the median, and by about 0.3 e at most, in perchlorates, where our DFT code's match a calculation with all the electrons."}, "notes": ["A Bader charge is not an oxidation state: in a salt it's usually smaller, and in an alloy it also counts how the atoms share the space.", "Our own script averages the atoms' charges, and gives any maximum of the density on a bond between two like atoms of a non-metal or metalloid to those atoms.", "Electrons between the atoms, as in an electride, count as an atom's unless the density has a maximum there."], "caution": "The crystal's structure or ground state is in some doubt; see the notes after the results.", "values": {"mean_charges_e": {"Sc": 1.09, "Zr": 0.17, "Al": -1.43}, "mean_basin_volumes_Å3": {"Sc": 13.6, "Zr": 22.1, "Al": 26.9}}, "structure": {"cell": {"a": 4.324, "c": 9.055}, "sites": [["Sc", "2a", 0, 0, 0], ["Zr", "4d", 0, 0.5, 0.25], ["Al", "2b", 0, 0, 0.5]], "relaxed_in": "r²SCAN", "starting_structure": "a calculated one from the Alexandria database"}, "ground_state": {"method": "r²SCAN", "program": "our DFT code", "energy_above_hull_meV_per_atom": 44, "magnetic_order": "antiferromagnetic"}, "notes_on_the_results": {"notes": ["The remaining notes are on the crystal's structure and ground state.", "Another structure of this formula, one from Alexandria in space group P4/mmm, lies 12 meV per atom below the crystal.", "DFT often gives a metal weak moments that the real one lacks, so this one's may not be real."]}, "run_times": {"this_property": ["Our DFT code, r²SCAN single point with Bader charges (8 atoms, 1,600 k-points, spin-polarised): 32 s on 16 vCPUs (Intel Xeon)."]}}